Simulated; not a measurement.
{"formula": "SnNSe", "space_group": "P2_1/c", "property": "dielectric response", "method": {"name": "r²SCAN perturbation theory for the field, and r²SCAN+rVV10 finite displacements for the vibrations, at 0 K", "program": "dft", "known_error": "In our tests against measurements, in r²SCAN, electronic permittivities of main-group and closed-shell compounds were typically 4% too high (65 crystals)."}, "notes": ["In our tests on crystals that have gaps under 1.5 eV and no Pb or Bi, the electronic permittivity was up to 40% off.", "The indices and the reflectance, at normal incidence, hold well below the gap and above the vibrations, and the polarisability is by Clausius and Mossotti's relation. A single permittivity is a mean over directions, and the single index and the reflectance follow from the mean electronic permittivity. The principal indices are listed lowest first, and the birefringence is their spread.", "Tensors have x along a and y in the plane of a and b, and a Born tensor is that of the atom at its site's listed position, with a row for each direction of the field.", "The listed frequencies are harmonic, at Γ and transverse, with each degenerate set given once, and a negative one is imaginary. Stability away from Γ wasn't calculated.", "The values leave out spin–orbit coupling.", "The remaining notes are on the crystal's structure and ground state.", "The gap in r²SCAN+rVV10 is typically 20 to 30% too narrow, by our tests."], "caution": "Some of these results are doubtful; see the notes after them.", "values": {"static_permittivity": null, "electronic_permittivity": 10.8, "ionic_permittivity": null, "refractive_index": 3.29, "principal_refractive_indices": [1.834, 3.799, 3.834], "birefringence": 2.0, "reflectance_below_the_gap": 0.285, "electronic_polarisability_Å3_per_formula_unit": 15.2, "static_permittivity_tensor": null, "electronic_permittivity_tensor": [[3.99, 0, 2.58], [0, 14.4, 0], [2.58, 0, 14.1]], "born_charges_e": [{"site": "Sn", "mean": 3.97, "tensor": [[1.07, 0, 1.05], [0.02, 5.49, -0.02], [1.06, 0, 5.35]]}, {"site": "N", "mean": -0.01, "tensor": [[0, 0, 0.03], [-0.02, -0.01, 0.01], [0.01, 0.01, -0.02]]}, {"site": "Se", "mean": -3.96, "tensor": [[-1.07, -0.02, -1.08], [-0.04, -5.48, 0.01], [-1.07, 0, -5.33]]}], "infrared_active_frequencies_cm-1": [-46, -46, -8, 17, 22, 35, 55, 62, 92, 93, 116, 125, 140, 189, 202], "permittivity_that_each_adds": null, "other_optical_frequencies_cm-1": [26, 29, 54, 59, 63, 66, 68, 108, 109, 117, 119, 119, 125, 138, 182, 188, 2380, 2380], "highest_polar_longitudinal_frequency_cm-1": 208}, "structure": {"cell": {"a": 9.524, "b": 4.226, "c": 8.498, "beta": 76.77}, "sites": [["Sn", "4e", 0.1586, 0.2511, 0.3359], ["N", "4e", 0.5112, 0.0767, 0.9466], ["Se", "4e", 0.1302, 0.7504, 0.5918]], "relaxed_in": "r²SCAN+rVV10", "starting_structure": "a calculated one from the Alexandria database"}, "ground_state": {"method": "r²SCAN+rVV10", "program": "dft", "energy_above_hull_meV_per_atom": 73, "magnetic_order": "none"}, "notes_on_the_results": {"notes": ["Light that passes straight through the layers has indices of 3.799 and 3.834, which differ by 0.034. The least direct gap is only 1.25 eV in r²SCAN+rVV10, whose gaps are usually too narrow, so the electronic permittivity and the figures that grow with it may be too large. In our tests r²SCAN's ε∞ was 7% above measurement in GaAs, but 29% in Cu₂O, whose band edge has d states.", "The static permittivity is too unsure to count as a result. A vibration at Γ is imaginary, at 46i cm⁻¹, so in r²SCAN+rVV10 the crystal would distort, unless zero-point motion or heat holds it. The ions' response holds only at a minimum. Moving the atoms along the vibration at 46i cm⁻¹ would lower the space group to Pc. From the electrons and the real vibrations alone, the static permittivity would be 14.9 along b, and from 3.64 to 17.8 in the plane of a and c, with a mean of 12.1. That leaves out a polar vibration that came out imaginary or at zero, so a real crystal's value may be far higher for a field along that vibration's dipole.", "The lowest optical vibration's kinetic energy is 62% Se and 37% Sn, and the highest one's 100% N.", "The structure's symmetry forbids piezoelectricity.", "The remaining notes are on the crystal's structure and ground state.", "The crystal's relaxation moved far from the starting structure."]}, "run_times": {"this_property": ["r²SCAN+rVV10 finite-difference Γ-point phonons with their ground state (12 atoms, 72 k-points): 3.9 min on 16 vCPUs (Intel Xeon).", "r²SCAN DFPT permittivity and Born charges with their ground state (12 atoms, 72 k-points, 432-point k-mesh for the density and further k-points of its own for the field's response): 2.5 min on 16 vCPUs (AMD EPYC).", "Together these used 1.7 vCPU-hours."]}}